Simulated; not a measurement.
{"formula": "TlCoMnCl6", "space_group": "P1", "property": "magnetic ground state among collinear orders", "method": {"name": "r²SCAN+U+rVV10 (U = 2.3 eV on Co and 1.7 eV on Mn)", "program": "dft", "known_error": "On oxides and halides with a U in our tests, it told rightly whether a magnet has a net moment or is an antiferromagnet in 158 of 184, missed measured ordered moments by 0.3 μB on average, and gave an order to 10 of 11 that really have none. Its competing phases and elements may have used any of our builds. Put on one zero, their energies agreed within 0.13 meV per atom in nine of ten, but about one magnetic run in fifty ended in another state."}, "notes": ["The moments are spins alone, and a site's is that within a sphere whose radius is about 0.4 of its atom's shortest bond.", "A label such as Cl3 counts that element's sites, in the structure's order.", "The values with spin–orbit coupling rest on a further run, with no atom moved and the spins started along c. All the others leave it out.", "In our tests on five chlorides and bromides, the gap in r²SCAN with a U was up to 1.5 eV too narrow."], "caution": "Some of these results are doubtful; see the notes after them.", "values": {"magnetic_order": "ferrimagnetic", "kind_of_order_is_decided_in_this_method": false, "net_moment_μB_per_formula_unit": 1.0, "magnetisation_T": 0.05, "site_moments_μB": {"Co": -2.65, "Mn": 3.86, "Cl3": -0.08, "Cl4": -0.08, "Cl5": -0.07, "Cl6": -0.08}, "with_spin_orbit": {"sizes_of_spin_moments_μB": {"Co": 2.65, "Mn": 3.86}, "net_spin_moment_μB_per_formula_unit": 1.0}, "without_it_on_the_same_k_points": {"sizes_of_spin_moments_μB": {"Co": 2.65, "Mn": 3.86}, "net_spin_moment_μB_per_formula_unit": 1.0}, "list_of_orders": [{"order": "the ground state's order (spins opposed in all of the Co–Mn pairs at 3.62 Å, all at 3.65 Å, none of the Co–Co pairs at 6.23 Å and none at 6.83 Å)", "energy_meV_per_magnetic_atom": -0.6}, {"order": "parallel spins", "energy_meV_per_magnetic_atom": 0}, {"order": "spins opposed in all of the Co–Mn pairs at 3.62 Å, all at 3.65 Å, none of the Co–Co pairs at 6.23 Å and all at 6.83 Å", "energy_meV_per_magnetic_atom": 0.1}]}, "structure": {"cell": {"a": 6.229, "b": 6.237, "c": 6.838, "alpha": 90.57, "beta": 91.43, "gamma": 117.88}, "sites": [["Tl", "1a", 0, 0, 0], ["Co", "1a", 0.3311, 0.6817, 0.4998], ["Mn", "1a", 0.6691, 0.3354, 0.5027], ["Cl", "1a", 0.0042, 0.6257, 0.2833], ["Cl", "1a", 0.3701, 0.9946, 0.7202], ["Cl", "1a", 0.3781, 0.365, 0.3029], ["Cl", "1a", 0.6319, 0.6199, 0.7044], ["Cl", "1a", 0.6383, 0.0039, 0.3122], ["Cl", "1a", 0.9971, 0.3699, 0.6948]], "relaxed_in": "r²SCAN+U+rVV10 (U = 2.3 eV on Co and 1.7 eV on Mn)", "starting_structure": "a calculated one from the Alexandria database"}, "ground_state": {"method": "r²SCAN+U+rVV10", "program": "dft", "energy_above_hull_meV_per_atom": 77}, "notes_on_the_results": {"notes": ["By their coarse meshes of k-points, the list's energies can be several meV off.", "The crystal's structure is within 0.1 Å of space group C2.", "The magnetic order is undecided, since the lowest states are too close to rank with confidence. One of them has opposed spins and no net moment, and the values are for another. Spins are opposed in all of the Co–Mn pairs at 3.61 Å and in all at 3.65 Å.", "This is the lowest state found from 17 collinear starts. The list's distances and energies, per Co or Mn atom, are from rougher runs with fewer k-points, on the structure relaxed from parallel spins. With the two compared states relaxed and with the full k-points, this state lies 1.1 meV per Co or Mn atom below parallel spins. The gap depends on the order: in r²SCAN+U+rVV10 and on the same k-points, another state, with opposed spins and no net moment, has a gap that is 0.17 eV wider. In the rougher runs, an opposed order at +0.1 meV per Co or Mn atom has a gap in r²SCAN+U+rVV10 that is 0.27 eV wider than parallel spins'. The list leaves out further states, from +0.4 up.", "The electrons with a U may settle in several states, and this is the lowest that a search found in this cell."]}}